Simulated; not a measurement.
{"formula": "GdCrIrO6", "space_group": "P-31c", "property": "orbital make-up of the electronic states", "method": {"name": "r²SCAN+U (U = 1 eV on Cr), with Löwdin's projections of the states", "program": "our DFT code", "known_error": "In our tests on eleven compounds of Cr to Ni, VASP's U, which acts on other orbitals than our DFT code's, gave the d states 1 to 9 points more of the valence edge, in one made the lowest empty state another band's, and moved the d states' centre up by up to 0.4 eV and the anion's p down by up to 0.6 in the five where those were compared, while another choice of orbitals often changes a share by 10 to 60% of itself."}, "notes": ["Our DFT code projects the states on free atoms' orbitals, made orthogonal by Löwdin's method, and our own script averages over energy, so counts and shares are approximate.", "A shell's centre is the mean energy of the middle 80% of its filled states, over all its element's atoms, and its marks are the means around their 10% and 90% points. Its count includes its share of the bonds, so a formally empty shell has one too.", "What a shell has below the lowest energy that is counted, as in the 2s bands of N, O and F, is left out, so its count can be short.", "r²SCAN puts Gd's filled 4f states about 3 eV too high, and its empty ones too low.", "Energies are from the valence-band top, and states are counted down to −12 eV. A shell may have gaps between its marks, so its centre is a mean and needn't be a level. Weight in a distant band can pull a mark far out, and the centre too.", "The U lowers the filled states of the shell that it acts on and raises the empty ones, so these figures depend on its size.", "The shares of the highest filled and the lowest empty state are means over any states that are degenerate with them. Those within 0.3 eV can differ, since a flatter band nearby can outweigh that state.", "The rest of the states lies in shells that aren't named, such as most elements' outer s, or in no orbital, as between the atoms. Most metals' empty p shells aren't projected on, so their neighbours' counts and shares take in part of that weight.", "The d shell of Gd is wide enough to take in part of the neighbours' states, so its weight in the filled states can be too high.", "These states are calculated without spin–orbit coupling, which would split Gd 4f and Ir 5d.", "The remaining notes are on the crystal's structure and ground state.", "The magnetic orders were compared without spin–orbit coupling, which is strong on Ir, and can change which is lowest.", "r²SCAN+U can choose the wrong magnetic order, or give one to a crystal that really has none."], "caution": "The crystal's structure or ground state is in some doubt; see the notes after the results.", "values": {"filled_shells": {"Gd 5d": {"electrons_per_atom": 1.0, "centre_eV": -4.04, "lower_mark_eV": -6.7, "upper_mark_eV": -1.3}, "Gd 4f": {"electrons_per_atom": 7.1, "centre_eV": -3.5, "lower_mark_eV": -3.9, "upper_mark_eV": -3.0}, "Cr 3d": {"electrons_per_atom": 4.0, "centre_eV": -2.53, "lower_mark_eV": -5.8, "upper_mark_eV": -0.3}, "Ir 5d": {"electrons_per_atom": 6.2, "centre_eV": -4.89, "lower_mark_eV": -6.9, "upper_mark_eV": -0.6}, "O 2p": {"electrons_per_atom": 4.8, "centre_eV": -3.6, "lower_mark_eV": -6.4, "upper_mark_eV": -1.3}}, "shares_within_0.3_eV_of_the_valence_band_top_percent": {"Cr 3d": 45, "O 2p": 44, "Ir 5d": 6, "Gd 5d": 1, "Gd 4f": 1, "the rest": 3}, "shares_within_0.3_eV_of_the_conduction_band_bottom_percent": {"Ir 5d": 47, "O 2p": 32, "Gd 5d": 9, "Cr 3d": 9, "the rest": 2}, "shares_of_the_highest_filled_state_percent": {"O 2p": 52, "Cr 3d": 43, "Gd 5d": 1, "Ir 5d": 1, "Gd 4f": 1, "the rest": 2}, "shares_of_the_lowest_empty_state_percent": {"Ir 5d": 51, "O 2p": 26, "Gd 5d": 12, "Cr 3d": 8, "the rest": 3}, "other_spins_edge_below_the_valence_band_top_eV": 0.32, "other_spins_edge_above_the_conduction_band_bottom_eV": 3.19, "top_and_bottom_have_opposite_spins": false}, "structure": {"cell": {"a": 5.102, "c": 9.819}, "sites": [["Gd", "2b", 0, 0, 0], ["Cr", "2c", "1/3", "2/3", 0.25], ["Ir", "2d", "2/3", "1/3", 0.25], ["O", "12i", 0.0022, 0.3654, 0.6419]], "relaxed_in": "r²SCAN+U (U = 1 eV on Cr)", "starting_structure": "a calculated one from the Open Quantum Materials Database"}, "ground_state": {"method": "r²SCAN+U", "program": "our DFT code", "energy_above_hull_meV_per_atom": 51, "magnetic_order": "ferrimagnetic"}, "notes_on_the_results": {"notes": ["The remaining notes are on the crystal's structure and ground state.", "The electrons with a U may settle in several states, and this is the lowest that a search found in this cell.", "The crystal has moments on Ir, which has no U, and in our tests on such compounds so narrow a gap in r²SCAN+U was typically a seventh of HSE06's."]}, "run_times": {"this_property": ["Our DFT code, r²SCAN+U single point with density of states (18 atoms, 147 k-points, 1,014-point k-mesh for the density of states, spin-polarised): 66 s on 16 vCPUs (Intel Xeon)."]}}